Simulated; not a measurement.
{"formula": "YF3", "space_group": "P6_3cm", "property": "large polarons", "method": {"name": "r²SCAN, by Fröhlich's model and Feynman's solution of it, from the band masses, the Born charges and the vibrations at Γ", "program": "dft", "known_error": "In our tests on six simple semiconductors and halides, the electrons' coupling lay within 20% of the value that follows from measurements in five (listed by Devreese, arXiv:cond-mat/0004497) and was half of it in CuCl (whose measured phonon we took from memory), and holes, edges of d or f bands and compounds of Pb, Bi or Po weren't tested."}, "notes": ["Masses are in electron masses, at the polar phonons' energy from each band edge, and α is the Fröhlich coupling. The model leaves out short-range forces, which can trap a carrier whatever its α.", "The remaining notes are on the crystal's structure and ground state.", "The gap of a halide in r²SCAN is typically 25 to 35% too narrow, by our tests."], "caution": "Some of these results are doubtful; see the notes after them.", "values": {"electron_frohlich_coupling": null, "electron_polaron_binding_meV": null, "electron_polaron_mass_m_e": null, "hole_frohlich_coupling": null, "hole_polaron_binding_meV": null, "hole_polaron_mass_m_e": null, "mean_longitudinal_polar_phonon_meV": null}, "structure": {"cell": {"a": 6.763, "c": 6.949}, "sites": [["Y", "6c", 0.3245, 0, 0], ["F", "2a", 0, 0, 0.0734], ["F", "4b", "1/3", "2/3", 0.4561], ["F", "6c", 0.2716, 0, 0.3311], ["F", "6c", 0.3852, 0, 0.6737]], "relaxed_in": "r²SCAN", "starting_structure": "a guess, made by putting other elements into another crystal's structure, and relaxing or resizing it with learned potentials"}, "ground_state": {"method": "r²SCAN", "program": "dft", "energy_above_hull_meV_per_atom": 29, "magnetic_order": "none"}, "notes_on_the_results": {"notes": ["A vibration at Γ is imaginary, at 49i cm⁻¹, so the crystal would distort. That vibration's kinetic energy is 77% F and 23% Y.", "ε∞ is 2.66. What follows is for the undistorted crystal, and leaves out any vibration that stays imaginary with the long wave's own field. By the others, 1/ε∞ − 1/ε₀, as a mean over directions, is 0.306. The longitudinal polar modes that screen most lie between 42 and 63 meV. Of all this, only ε∞ counts as a value.", "Electrons, at M: the conductivity mass is 4.5, and α uses ⟨√m⟩² = 7.7. Summed over the polar modes, α is 13.53, and with a mean phonon of 55 meV the length √(ħ/2mω) is 3.0 Å. The polaron is bound by 1230 meV, and its mass is 10000. With the band's anisotropy, the coupling is taken to add to the polaron's mass as α = 19.02 would in a round band. By direction and band, the masses run from about 2.9 to 140 or more, so one mass stands for them only roughly. The polaron's binding and mass are unsure, since so strongly coupled a carrier may well trap itself and hop, which a large polaron's model doesn't describe. None of these numbers for the electrons counts as a value, since the crystal would distort.", "Holes, at Γ: the conductivity mass is 4.6, and α uses ⟨√m⟩² = 5.6. Summed over the polar modes, α is 11.52, and with a mean phonon of 55 meV the length √(ħ/2mω) is 3.5 Å. The polaron is bound by 936 meV, and its mass is 2800. With the band's anisotropy, the coupling is taken to add to the polaron's mass as α = 14.18 would in a round band. By direction and band, the masses run from about 2.2 to 11 or more, so one mass stands for them only roughly. The polaron's binding and mass are unsure, since so strongly coupled a carrier may well trap itself and hop, which a large polaron's model doesn't describe. None of these numbers for the holes counts as a value, since the crystal would distort.", "The remaining notes are on the crystal's structure and ground state.", "The crystal lies 29 meV per atom above another structure of this formula, a measured one (COD 4124705) in space group Pnma."]}, "run_times": {"this_property": ["r²SCAN DFPT Γ-point phonons, permittivity and Born charges with their ground state (24 atoms, 4×4×4 k-mesh, further k-points of its own for the field's response): 95 s on 16 vCPUs (Intel Xeon).", "r²SCAN single point with band energies, 2 runs (24 atoms, 4×4×4 k-mesh): 16 s (bands at 42 k-points) and 19 s (bands at 49 k-points) on 16 vCPUs (Intel Xeon).", "Together these used 35 vCPU-minutes."]}}